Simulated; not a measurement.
{"series": "Mg on Al's site in different crystals", "what_changes": "the host, in order of its band gap", "about": "These values are gathered from the members' own records, and the series may have further members that aren't given here. A pair of members is compared in the methods that have both. The methods disagree on it if two put it in opposite orders, each by more than any stated margin, and it's otherwise too close to tell if one is within that margin. Signs are counted likewise. A percentage is null where the mean size is within the margin. Agreement between methods doesn't show that they're right.", "quantities": [{"quantity": "the donor level, at which it stops being positive, in eV below the conduction-band bottom", "methods_and_checks": ["Each member is one guest atom in a supercell at one k-point, corrected for the cell's size, and usually by a larger cell in r²SCAN, which in narrow gaps has four. With VASP its structures were searched for in PBEsol and relaxed in r²SCAN, with rVV10 where that is named. The hybrids HSE06 and DD-RSH-CAM, in our DFT code, start mainly from those and from each other's, and r²SCAN's levels are set against HSE06's band edges, so the three aren't independent. Spin–orbit coupling is left out. Where an element has several sites, members may be on different ones. A value that isn't settled is left out, and the members' own records have further doubts. On 104 measured levels r²SCAN was 14% of the gap off on average, which passed our mark. It missed on 3d metals on a site and in Ge. On 105 measured levels HSE06 was 13% of the gap off on average, which passed our mark. It missed on 3d metals on a site, on interstitials and in Ge. On 98 measured levels DD-RSH-CAM was 16% of the gap off on average, which passed our mark. It missed on 3d metals on a site, on interstitials, in Ge, on single acceptors, on interstitial hydrogen and on 3d metals. The tests of the method as it's run here weren't blind: the calculation, and our rules for which values count, were refined after results on those cases had been seen, though nothing was fitted to them. In earlier blind tests against measurement, all three passed our mark on hydrogen and missed it on single donors, and r²SCAN passed it on 3d metals and missed it on single acceptors. A level in the gap is never negative, so the tally of signs says nothing here."], "members": [{"member": "In3AlAs4 (P-43m)", "note": "None was found in each method."}, {"member": "GaAlSb2 (P-4m2)", "note": "None was found in each method."}, {"member": "Al2SbAs (P-4m2)", "note": "None is counted, though there may be one, in each method. It has no larger supercell."}, {"member": "Ga7AlAs8 (F-43m)", "note": "None was found in each method."}, {"member": "Al4Sb3As (P-43m)", "note": "None was found in each method."}, {"member": "Ga3AlAs4 (P-43m)", "note": "None was found in each method."}, {"member": "Al8SbAs7 (F-43m)", "note": "None is counted, though there may be one, in each method."}, {"member": "AlSb (F-43m)", "note": "None was found in each method."}, {"member": "GaAlAs2 (P-4m2)", "note": "None was found in each method."}, {"member": "AlAs (F-43m)", "note": "None is counted, though there may be one, in r²SCAN and HSE06. It isn't settled in DD-RSH-CAM."}, {"member": "InAl3As4 (P-43m)", "note": "None was found in each method."}, {"member": "Ga3AlP4 (P-43m)", "note": "None was found in each method."}, {"member": "InAlP2 (P-4m2)", "note": "None was found in each method."}, {"member": "AlP (F-43m)", "note": "None is counted, though there may be one, in r²SCAN and HSE06. It isn't settled in DD-RSH-CAM."}, {"member": "GaAl3P4 (P-43m)", "note": "None is counted, though there may be one, in each method. It has no larger supercell."}, {"member": "InAl3P4 (P-43m)", "note": "None is counted, though there may be one, in each method. It has no larger supercell."}, {"member": "YAl3N4 (Cm)", "note": "It is (+1/−1) in each method.", "r²SCAN": 2.82, "HSE06": 2.89, "DD-RSH-CAM": 3.02}, {"member": "InAl7N8 (Cm)", "note": "None is counted, though there may be one, in r²SCAN and HSE06. In DD-RSH-CAM a state came from a start with a further trapped hole, which r²SCAN wasn't given.", "DD-RSH-CAM": 4.77}, {"member": "Al7BN8 (Cm)", "note": "It is (+2/−1) in r²SCAN. It is (+1/−1) in HSE06 and DD-RSH-CAM.", "r²SCAN": 3.97, "HSE06": 3.91, "DD-RSH-CAM": 4.09}, {"member": "LaAlO3 (R-3c)", "note": "It is (+1/−1) in DD-RSH-CAM. None is counted, though there may be one, in r²SCAN. It has no larger supercell.", "HSE06": 5.13, "DD-RSH-CAM": 5.29}, {"member": "GaAl7N8 (Cm)", "note": "None is counted, though there may be one, in r²SCAN and HSE06. In DD-RSH-CAM a state came from a start with a further trapped hole, which r²SCAN wasn't given.", "DD-RSH-CAM": 5.53}, {"member": "ScAl7N8 (Cm)", "note": "None is counted, though there may be one, in each method."}, {"member": "AlN (P6_3mc)", "note": "None is counted, though there may be one, in r²SCAN and HSE06. In DD-RSH-CAM a state came from a start with a further trapped hole, which r²SCAN wasn't given.", "DD-RSH-CAM": 5.83}, {"member": "Y3Al5O12 (Ia-3d)", "note": "It is (+1/−1) in HSE06 and DD-RSH-CAM. It isn't settled in r²SCAN.", "HSE06": 5.5, "DD-RSH-CAM": 6.08}, {"member": "Al2O3 (R-3c)", "note": "None is counted, though there may be one, in r²SCAN.", "HSE06": 7.68, "DD-RSH-CAM": 8.4}, {"member": "AlF3 (R-3c)", "note": "None is counted, though there may be one, in r²SCAN. In DD-RSH-CAM a state came from a start with a further trapped hole, which r²SCAN wasn't given.", "HSE06": 9.98, "DD-RSH-CAM": 11.82}], "agreement": {"margin": 0.05, "all methods": {"on_each_member's_sign": {"agree": 6, "disagree": 0}, "on_each_pair's_order": {"agree": 15, "disagree": 0}}, "HSE06 against DD-RSH-CAM": {"on_each_member's_sign": {"agree": 6, "disagree": 0}, "on_each_pair's_order": {"agree": 15, "disagree": 0}, "mean_difference": -0.602, "mean_absolute_difference_as_percent_of_the_mean_size": 9.3, "mean_absolute_difference_in_changes_between_members_as_percent_of_their_mean_size": 18.4}, "r²SCAN against DD-RSH-CAM": {"on_each_member's_sign": {"agree": 2, "disagree": 0}, "on_each_pair's_order": {"agree": 1, "disagree": 0}, "mean_difference": -0.16, "mean_absolute_difference_as_percent_of_the_mean_size": 4.5, "mean_absolute_difference_in_changes_between_members_as_percent_of_their_mean_size": 7.5}}}, {"quantity": "the acceptor level, at which it turns negative, in eV above the valence-band top", "methods_and_checks": ["Each member is one guest atom in a supercell at one k-point, corrected for the cell's size, and usually by a larger cell in r²SCAN, which in narrow gaps has four. With VASP its structures were searched for in PBEsol and relaxed in r²SCAN, with rVV10 where that is named. The hybrids HSE06 and DD-RSH-CAM, in our DFT code, start mainly from those and from each other's, and r²SCAN's levels are set against HSE06's band edges, so the three aren't independent. Spin–orbit coupling is left out. Where an element has several sites, members may be on different ones. A value that isn't settled is left out, and the members' own records have further doubts. On 104 measured levels r²SCAN was 14% of the gap off on average, which passed our mark. It missed on 3d metals on a site and in Ge. On 105 measured levels HSE06 was 13% of the gap off on average, which passed our mark. It missed on 3d metals on a site, on interstitials and in Ge. On 98 measured levels DD-RSH-CAM was 16% of the gap off on average, which passed our mark. It missed on 3d metals on a site, on interstitials, in Ge, on single acceptors, on interstitial hydrogen and on 3d metals. The tests of the method as it's run here weren't blind: the calculation, and our rules for which values count, were refined after results on those cases had been seen, though nothing was fitted to them. In earlier blind tests against measurement, all three passed our mark on hydrogen and missed it on single donors, and r²SCAN passed it on 3d metals and missed it on single acceptors. A level in the gap is never negative, so the tally of signs says nothing here."], "members": [{"member": "In3AlAs4 (P-43m)", "note": "A hydrogen-like model gives it in each method.", "r²SCAN+rVV10": 0.04, "HSE06": 0.04, "DD-RSH-CAM": 0.04}, {"member": "GaAlSb2 (P-4m2)", "note": "A hydrogen-like model gives it in each method.", "r²SCAN+rVV10": 0.02, "HSE06": 0.02, "DD-RSH-CAM": 0.02}, {"member": "Al2SbAs (P-4m2)", "note": "A spread carrier makes it less sure in DD-RSH-CAM. It isn't settled in r²SCAN+rVV10 and HSE06. It has no larger supercell.", "DD-RSH-CAM": 0.36}, {"member": "Ga7AlAs8 (F-43m)", "note": "A hydrogen-like model gives it in each method.", "r²SCAN": 0.04, "HSE06": 0.04, "DD-RSH-CAM": 0.04}, {"member": "Al4Sb3As (P-43m)", "note": "It is probably shallower than is given in r²SCAN+rVV10. A spread carrier makes it less sure in HSE06 and DD-RSH-CAM.", "r²SCAN+rVV10": 0.12, "HSE06": 0.24, "DD-RSH-CAM": 0.3}, {"member": "Ga3AlAs4 (P-43m)", "note": "A hydrogen-like model gives it in each method.", "r²SCAN": 0.04, "HSE06": 0.04, "DD-RSH-CAM": 0.04}, {"member": "Al8SbAs7 (F-43m)", "note": "It rests on a trapped carrier's orbital in r²SCAN. A spread carrier makes it less sure in HSE06 and DD-RSH-CAM.", "r²SCAN": 0.46, "HSE06": 0.39, "DD-RSH-CAM": 0.48}, {"member": "AlSb (F-43m)", "note": "A hydrogen-like model gives it in r²SCAN+rVV10. A spread carrier makes it less sure in HSE06 and DD-RSH-CAM.", "r²SCAN+rVV10": 0.06, "HSE06": 0.19, "DD-RSH-CAM": 0.26}, {"member": "GaAlAs2 (P-4m2)", "note": "A hydrogen-like model gives it in each method.", "r²SCAN": 0.04, "HSE06": 0.04, "DD-RSH-CAM": 0.04}, {"member": "AlAs (F-43m)", "note": "It rests on a trapped carrier's orbital in r²SCAN. It isn't settled in HSE06 and DD-RSH-CAM.", "r²SCAN": 0.3}, {"member": "InAl3As4 (P-43m)", "note": "It is probably shallower than is given in r²SCAN. A spread carrier makes it less sure in HSE06 and DD-RSH-CAM.", "r²SCAN": 0.12, "HSE06": 0.23, "DD-RSH-CAM": 0.32}, {"member": "Ga3AlP4 (P-43m)", "note": "A hydrogen-like model gives it in each method.", "r²SCAN": 0.08, "HSE06": 0.08, "DD-RSH-CAM": 0.08}, {"member": "InAlP2 (P-4m2)", "note": "It is probably shallower than is given in r²SCAN. A spread carrier makes it less sure in HSE06 and DD-RSH-CAM.", "r²SCAN": 0.07, "HSE06": 0.16, "DD-RSH-CAM": 0.27}, {"member": "AlP (F-43m)", "note": "It rests on a trapped carrier's orbital in r²SCAN. A spread carrier makes it less sure in HSE06. It isn't settled in DD-RSH-CAM.", "r²SCAN": 0.49, "HSE06": 0.4}, {"member": "GaAl3P4 (P-43m)", "note": "A hydrogen-like model gives it in HSE06. It isn't settled in r²SCAN. It has no larger supercell.", "HSE06": 0.12, "DD-RSH-CAM": 0.14}, {"member": "InAl3P4 (P-43m)", "note": "A hydrogen-like model gives it in HSE06. It isn't settled in r²SCAN. It has no larger supercell.", "HSE06": 0.14, "DD-RSH-CAM": 0.2}, {"member": "YAl3N4 (Cm)", "note": "It is (+1/−1) in each method.", "r²SCAN": 0.89, "HSE06": 0.84, "DD-RSH-CAM": 1.23}, {"member": "InAl7N8 (Cm)", "note": "It rests on a trapped carrier's orbital in r²SCAN. It isn't settled in HSE06. In DD-RSH-CAM a state came from a start with a further trapped hole, which r²SCAN wasn't given.", "r²SCAN": 0.87, "DD-RSH-CAM": 1.12}, {"member": "Al7BN8 (Cm)", "note": "It is (+2/−1) in r²SCAN. It is (+1/−1) in HSE06 and DD-RSH-CAM.", "r²SCAN": 1.12, "HSE06": 1.13, "DD-RSH-CAM": 1.8}, {"member": "LaAlO3 (R-3c)", "note": "It is (+1/−1) in DD-RSH-CAM. It rests on a trapped carrier's orbital in r²SCAN. It has no larger supercell.", "r²SCAN": 0.63, "HSE06": 0.35, "DD-RSH-CAM": 1.12}, {"member": "GaAl7N8 (Cm)", "note": "It rests on a trapped carrier's orbital in r²SCAN. In DD-RSH-CAM a state came from a start with a further trapped hole, which r²SCAN wasn't given.", "r²SCAN": 0.99, "HSE06": 0.61, "DD-RSH-CAM": 1.23}, {"member": "ScAl7N8 (Cm)", "note": "It rests on a trapped carrier's orbital in r²SCAN.", "r²SCAN": 1.11, "HSE06": 0.78, "DD-RSH-CAM": 1.35}, {"member": "AlN (P6_3mc)", "note": "It rests on a trapped carrier's orbital in r²SCAN. In DD-RSH-CAM a state came from a start with a further trapped hole, which r²SCAN wasn't given.", "r²SCAN": 1.07, "HSE06": 0.67, "DD-RSH-CAM": 1.32}, {"member": "Y3Al5O12 (Ia-3d)", "note": "It is (+1/−1) in HSE06 and DD-RSH-CAM. It rests on a trapped carrier's orbital in r²SCAN.", "r²SCAN": 1.16, "HSE06": 0.78, "DD-RSH-CAM": 2.0}, {"member": "Al2O3 (R-3c)", "note": "It rests on a trapped carrier's orbital in r²SCAN.", "r²SCAN": 1.59, "HSE06": 0.7, "DD-RSH-CAM": 2.13}, {"member": "AlF3 (R-3c)", "note": "It rests on a trapped carrier's orbital in r²SCAN. In DD-RSH-CAM a state came from a start with a further trapped hole, which r²SCAN wasn't given.", "r²SCAN": 3.17, "HSE06": 1.21, "DD-RSH-CAM": 4.59}], "agreement": {"margin": 0.05, "all methods": {"on_each_member's_sign": {"agree": 19, "disagree": 0, "too_close_to_tell": 5}, "on_each_pair's_order": {"agree": 212, "disagree": 9, "too_close_to_tell": 42}}, "HSE06 against DD-RSH-CAM": {"on_each_member's_sign": {"agree": 17, "disagree": 0, "too_close_to_tell": 5}, "on_each_pair's_order": {"agree": 193, "disagree": 8, "too_close_to_tell": 30}, "mean_difference": -0.464, "mean_absolute_difference_as_percent_of_the_mean_size": 53.7, "mean_absolute_difference_in_changes_between_members_as_percent_of_their_mean_size": 63.3}, "r²SCAN against DD-RSH-CAM": {"on_each_member's_sign": {"agree": 14, "disagree": 0, "too_close_to_tell": 3}, "on_each_pair's_order": {"agree": 116, "disagree": 0, "too_close_to_tell": 20}, "mean_difference": -0.336, "mean_absolute_difference_as_percent_of_the_mean_size": 29.8, "mean_absolute_difference_in_changes_between_members_as_percent_of_their_mean_size": 32.9}, "r²SCAN+rVV10 against DD-RSH-CAM": {"on_each_member's_sign": {"agree": 2, "disagree": 0, "too_close_to_tell": 2}, "on_each_pair's_order": {"agree": 2, "disagree": 0, "too_close_to_tell": 4}, "mean_difference": -0.095, "mean_absolute_difference_as_percent_of_the_mean_size": 61.3, "mean_absolute_difference_in_changes_between_members_as_percent_of_their_mean_size": 73.6}}}, {"quantity": "formation energy from the elements at 0 K, with the Fermi level in mid-gap, in eV", "methods_and_checks": ["The guest comes from its element at 0 K, and any atom that it replaces returns to its own, so no compound limits their chemical potentials. The Fermi level is in the middle of HSE06's gap, and each method has its own lowest charge there. The elements have r²SCAN's structures and magnetic orders in each method, but for weak moments and moves worth under 0.05 eV, and any change that r²SCAN found in a larger supercell is added in each. Unless it's noted otherwise, the r²SCAN and rev-vdW-DF2 values are VASP's, shifted by our DFT code's difference from it on single points in r²SCAN. The HSE06 value comes from the same code and supercells as its levels, with no dispersion forces. The rev-vdW-DF2 value comes from single points in VASP on r²SCAN's structures and spins, at each charge within 0.5 eV of the lowest in r²SCAN. HSE06's and rev-vdW-DF2's formation energies haven't been checked against measurements."], "members": [{"member": "In3AlAs4 (P-43m)", "r²SCAN+rVV10": 0.33, "HSE06": 0.47, "rev-vdW-DF2": 0.42}, {"member": "GaAlSb2 (P-4m2)", "r²SCAN+rVV10": 0.12, "HSE06": 0.19, "rev-vdW-DF2": 0.18}, {"member": "Al2SbAs (P-4m2)", "note": "It has no larger supercell.", "r²SCAN+rVV10": 0.23, "rev-vdW-DF2": 0.3}, {"member": "Ga7AlAs8 (F-43m)", "r²SCAN": 0.32, "HSE06": 0.48, "rev-vdW-DF2": 0.38}, {"member": "Al4Sb3As (P-43m)", "r²SCAN+rVV10": 0.13, "HSE06": 0.19, "rev-vdW-DF2": 0.2}, {"member": "Ga3AlAs4 (P-43m)", "r²SCAN": 0.29, "HSE06": 0.44, "rev-vdW-DF2": 0.36}, {"member": "Al8SbAs7 (F-43m)", "r²SCAN": 0.53, "HSE06": 0.6, "rev-vdW-DF2": 0.57}, {"member": "AlSb (F-43m)", "r²SCAN+rVV10": -0.05, "HSE06": -0.01, "rev-vdW-DF2": 0.01}, {"member": "GaAlAs2 (P-4m2)", "r²SCAN": 0.29, "HSE06": 0.43, "rev-vdW-DF2": 0.36}, {"member": "AlAs (F-43m)", "r²SCAN": 0.39, "rev-vdW-DF2": 0.45}, {"member": "InAl3As4 (P-43m)", "r²SCAN": 0.1, "HSE06": 0.21, "rev-vdW-DF2": 0.17}, {"member": "Ga3AlP4 (P-43m)", "r²SCAN": 0.61, "HSE06": 0.72, "rev-vdW-DF2": 0.6}, {"member": "InAlP2 (P-4m2)", "r²SCAN": 0.3, "HSE06": 0.38, "rev-vdW-DF2": 0.31}, {"member": "AlP (F-43m)", "r²SCAN": 0.89, "HSE06": 0.95, "rev-vdW-DF2": 0.89}, {"member": "GaAl3P4 (P-43m)", "note": "It has no larger supercell.", "r²SCAN": 0.77, "HSE06": 0.84, "rev-vdW-DF2": 0.76}, {"member": "InAl3P4 (P-43m)", "note": "It has no larger supercell.", "r²SCAN": 0.54, "HSE06": 0.6, "rev-vdW-DF2": 0.54}, {"member": "YAl3N4 (Cm)", "r²SCAN": 1.51, "HSE06": 1.55, "rev-vdW-DF2": 1.43}, {"member": "InAl7N8 (Cm)", "note": "In DD-RSH-CAM a state came from a start with a further trapped hole, which r²SCAN wasn't given.", "r²SCAN": 1.9, "HSE06": 1.91, "rev-vdW-DF2": 1.85}, {"member": "Al7BN8 (Cm)", "r²SCAN": 1.82, "HSE06": 1.85, "rev-vdW-DF2": 1.75}, {"member": "LaAlO3 (R-3c)", "note": "It has no larger supercell.", "r²SCAN": 1.91, "HSE06": 1.89, "rev-vdW-DF2": 1.8}, {"member": "GaAl7N8 (Cm)", "note": "In DD-RSH-CAM a state came from a start with a further trapped hole, which r²SCAN wasn't given.", "r²SCAN": 1.9, "HSE06": 1.93, "rev-vdW-DF2": 1.84}, {"member": "ScAl7N8 (Cm)", "r²SCAN": 1.65, "HSE06": 1.7, "rev-vdW-DF2": 1.58}, {"member": "AlN (P6_3mc)", "note": "In DD-RSH-CAM a state came from a start with a further trapped hole, which r²SCAN wasn't given.", "r²SCAN": 1.82, "HSE06": 1.84, "rev-vdW-DF2": 1.75}, {"member": "Y3Al5O12 (Ia-3d)", "r²SCAN": 1.92, "HSE06": 1.94, "rev-vdW-DF2": 1.82}, {"member": "Al2O3 (R-3c)", "r²SCAN": 1.1, "HSE06": 1.08, "rev-vdW-DF2": 1.11}, {"member": "AlF3 (R-3c)", "note": "In DD-RSH-CAM a state came from a start with a further trapped hole, which r²SCAN wasn't given.", "r²SCAN": 1.9, "HSE06": 1.89, "rev-vdW-DF2": 1.68}], "agreement": {"margin": 0.1, "all methods": {"on_each_member's_sign": {"agree": 24, "disagree": 0, "too_close_to_tell": 2}, "on_each_pair's_order": {"agree": 255, "disagree": 0, "too_close_to_tell": 45}}, "HSE06 against rev-vdW-DF2": {"on_each_member's_sign": {"agree": 23, "disagree": 0, "too_close_to_tell": 1}, "on_each_pair's_order": {"agree": 238, "disagree": 0, "too_close_to_tell": 38}, "mean_difference": 0.0712, "mean_absolute_difference_as_percent_of_the_mean_size": 8.2, "mean_absolute_difference_in_changes_between_members_as_percent_of_their_mean_size": 7.6}, "r²SCAN against rev-vdW-DF2": {"on_each_member's_sign": {"agree": 20, "disagree": 0, "too_close_to_tell": 1}, "on_each_pair's_order": {"agree": 174, "disagree": 0, "too_close_to_tell": 36}, "mean_difference": 0.0219, "mean_absolute_difference_as_percent_of_the_mean_size": 5.6, "mean_absolute_difference_in_changes_between_members_as_percent_of_their_mean_size": 11.5}, "r²SCAN+rVV10 against rev-vdW-DF2": {"on_each_member's_sign": {"agree": 4, "disagree": 0, "too_close_to_tell": 1}, "on_each_pair's_order": {"agree": 7, "disagree": 0, "too_close_to_tell": 3}, "mean_difference": -0.07, "mean_absolute_difference_as_percent_of_the_mean_size": 31.5, "mean_absolute_difference_in_changes_between_members_as_percent_of_their_mean_size": 7.4}}}]}